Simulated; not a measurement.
{"formula": "Rb4OTe", "space_group": "Cmcm", "property": "orbital make-up of the electronic states", "method": {"name": "r²SCAN+rVV10, with Löwdin's projections of the states", "program": "our DFT code", "known_error": "In our tests on 61 crystals, our DFT code and VASP agreed within 0.05 eV on a centre and 1 point on a share nine times in ten, but another choice of orbitals often changes a share by 10 to 60% of itself, and typically moves a centre by 0.1 eV, or by 0.3 for an early metal's d and 0.7 for a metal's p."}, "notes": ["Our DFT code projects the states on free atoms' orbitals, made orthogonal by Löwdin's method, and our own script averages over energy, so counts and shares are approximate.", "A shell's centre is the mean energy of the middle 80% of its filled states, over all its element's atoms, and its marks are the means around their 10% and 90% points. Its count includes its share of the bonds, so a formally empty shell has one too.", "What a shell has below the lowest energy that is counted, as in the 2s bands of N, O and F, is left out, so its count can be short.", "Energies are from the valence-band top, and states are counted down to −12 eV, or −17 for Rb 4p and Te 5s. A shell may have gaps between its marks, so its centre is a mean and needn't be a level. Weight in a distant band can pull a mark far out, and the centre too.", "The shares of the highest filled and the lowest empty state are means over any states that are degenerate with them. Those within 0.3 eV can differ, since a flatter band nearby can outweigh that state.", "These states are calculated without spin–orbit coupling, which would split Rb 4p and Te 5p.", "The remaining notes are on the crystal's structure and ground state.", "The gap in r²SCAN+rVV10 is typically 20 to 30% too narrow, by our tests."], "caution": "Some of these results are doubtful; see the notes after them.", "structure": {"cell": {"a": 5.694, "b": 18.806, "c": 7.825}, "sites": [["Rb", "4a", 0, 0, 0], ["Rb", "4c", 0, 0.4202, 0.25], ["Rb", "8f", 0, 0.1915, 0.501], ["O", "4c", 0, 0.8952, 0.25], ["Te", "4c", 0, 0.6225, 0.25]], "relaxed_in": "r²SCAN+rVV10", "starting_structure": "a calculated one from the Alexandria database"}, "values": {"filled_shells": {"Rb 4p": {"electrons_per_atom": 6.0, "centre_eV": -11.42, "lower_mark_eV": -11.9, "upper_mark_eV": -10.9}, "O 2p": {"electrons_per_atom": 5.4, "centre_eV": -0.34, "lower_mark_eV": -0.7, "upper_mark_eV": -0.1}, "Te 5s": {"electrons_per_atom": 1.8, "centre_eV": -9.61, "lower_mark_eV": -10.0, "upper_mark_eV": -9.6}, "Te 5p": {"electrons_per_atom": 5.3, "centre_eV": -1.29, "lower_mark_eV": -1.5, "upper_mark_eV": -1.1}}, "shares_within_0.3_eV_of_the_valence_band_top_percent": {"O 2p": 90, "Te 5p": 1, "the rest": 9}, "shares_within_0.3_eV_of_the_conduction_band_bottom_percent": {"Te 5s": 12, "Te 5p": 4, "O 2p": 3, "the rest": 81}, "shares_of_the_highest_filled_state_percent": {"O 2p": 90, "Te 5p": 3, "the rest": 7}, "shares_of_the_lowest_empty_state_percent": {"Te 5s": 13, "O 2p": 2, "Te 5p": 1, "the rest": 85}}, "ground_state": {"method": "r²SCAN+rVV10", "program": "our DFT code", "energy_above_hull_meV_per_atom": 19, "magnetic_order": "none"}, "notes_on_the_results": {"notes": ["The highest energy at which Rb 4p holds most of the states is −10.72 eV, and the next band begins 0.95 eV above that.", "The rest of the states lies in shells that aren't named, such as most elements' outer s, or in no orbital, as between the atoms. At the conduction-band bottom it is so large that the named shells are a poor description. Most metals' empty p shells aren't projected on, so their neighbours' counts and shares take in part of that weight."]}, "run_times": {"this_property": ["Our DFT code, r²SCAN+rVV10 single point with density of states (12 atoms, 100 k-points, 700-point k-mesh for the density of states): 51 s on 16 vCPUs (Intel Xeon)."]}}